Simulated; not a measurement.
{"formula": "Cs4UO2(PO4)2", "space_group": "P4_2/nmc", "property": "electric field gradients and quadrupole couplings", "method": {"name": "r²SCAN", "program": "dft", "known_error": "In our tests on 74 crystals, 83 quadrupole couplings of various elements lay typically 10% from the measured ones, and within 25% four times in five, though small ones can be far off."}, "notes": ["The gradients are for atoms at rest. Vzz is the tensor's principal value of largest size. A coupling is the size of eQVzz/h, for the isotope's tabulated quadrupole moment Q (Stone, IAEA, INDC(NDS)-0833, 2021). A site's number counts its element's sites in the structure's order. The gradients are calculated with harder PAW data than usual, which can change the gradients at elements other than U by about a tenth.", "Spin–orbit coupling is left out, which can move the gradients at and beside U. In our tests it moved some heavy elements' by next to nothing, and Bi's in Bi₂Se₃ by over half.", "The remaining notes are on the crystal's structure and ground state.", "Where empty 5f levels set the gap, that in r²SCAN can be far narrower than a hybrid functional's, and we haven't tested it against measurement.", "With spin–orbit coupling a gap in r²SCAN is usually too narrow, so it needn't be nearer the real one than the gap without."], "values": {"sites": {"Cs": {"Vzz_1e21_V_per_m2": 4.64, "asymmetry": 0.07, "isotope": "133Cs", "quadrupole_coupling_size_MHz": 0.385, "highest_NQR_line_MHz": 0.082}, "U": {"Vzz_1e21_V_per_m2": 83.0, "asymmetry": 0.0, "Vzz_axis": "along c (towards a neighbouring O)"}, "P": {"Vzz_1e21_V_per_m2": -3.71, "asymmetry": 0.72}, "O1": {"Vzz_1e21_V_per_m2": 1.15, "asymmetry": 0.09, "isotope": "17O", "quadrupole_coupling_size_MHz": 0.711, "highest_NQR_line_MHz": 0.213}, "O2": {"Vzz_1e21_V_per_m2": 7.66, "asymmetry": 0.0, "isotope": "17O", "quadrupole_coupling_size_MHz": 4.74, "highest_NQR_line_MHz": 1.42}, "O3": {"Vzz_1e21_V_per_m2": 8.85, "asymmetry": 0.06, "isotope": "17O", "quadrupole_coupling_size_MHz": 5.48, "highest_NQR_line_MHz": 1.64}}}, "structure": {"origin_choice": 2, "cell": {"a": 7.114, "c": 13.129}, "sites": [["Cs", "8g", 0.25, 0.0034, 0.5794], ["U", "2a", 0.75, 0.25, 0.75], ["P", "4d", 0.25, 0.25, 0.3276], ["O", "4c", 0.75, 0.25, 0.6116], ["O", "8g", 0.25, 0.0724, 0.8918], ["O", "8g", 0.25, 0.0738, 0.2536]], "relaxed_in": "r²SCAN", "starting_structure": "a guess, made by putting other elements into another crystal's structure, and relaxing or resizing it with learned potentials"}, "ground_state": {"method": "r²SCAN", "program": "dft", "energy_above_hull_meV_per_atom": 0, "magnetic_order": "none"}, "run_times": {"this_property": ["r²SCAN single point with electric field gradients (34 atoms, 64 k-points, 800 eV cutoff): 20 s on 16 vCPUs (AMD EPYC)."]}}